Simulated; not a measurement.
{"material": "amorphous Zr₅₉Hf₂₃La₁₂Ti₆ oxide", "family": "amorphous high-κ oxides", "design": {"base": "Zr", "second": "La", "second_percent": 12, "third": "Hf", "third_percent": 23, "fourth": "Ti", "fourth_percent": 6, "nitrogen": 0}, "nominal_atomic_percent": {"Hf": 7.82, "La": 4.08, "O": 65.99, "Ti": 2.04, "Zr": 20.07}, "method": "One cell of this glass, which learned potentials quenched from the melt and DFT then relaxed. One cell's values scatter about the glass's. Springs kept the hot anions from pairing. So fast a quench leaves more disorder than a real glass has, and the composition may really crystallise or unmix. VASP then calculated the cells in r²SCAN+rVV10 at one k-point, without spin. A cell counts as relaxed if no force is over 0.15 eV/Å. A learned potential proposes how the ions follow a strain or a field, and directions in which it slides are pinned. That can leave one cell's modulus a fifth too high. The moduli are Voigt's averages, an upper bound. Neighbours are counted within 1.32 times the cation's usual distance to its three nearest anions, and their means are over the cations. The mean bond length averages each kind of bond's median. The formation energy is from the elements' crystals and molecules, whose runs had their own cutoff and k-meshes, with no correction. The electrons' responses are plain r²SCAN's. The spectrum is of independent electrons on a finer mesh, with the empty bands raised by HSE06's shift. Tauc's line is fitted where α is 30,000 to 200,000 per cm, and no gap is given where it ends well below the cells' lowest transitions. The index is at 633 nm, from ε∞ in a finite field, with that spectrum's dispersion.", "check_against_measurements": {"summary": "Against measurements on dense films and bulk glasses of oxides and oxynitrides, this method's mean error, and its root-mean-square error in a change, were: density 1% low and 5% (45 cases); Young's modulus 18% low and 21% (29 cases); index 1% high and 3% (34 cases); dielectric constant κ 3% low and 37% (76 cases); Tauc gap 13% low and 23% (31 cases, and 1 with no value). Over amorphous materials of all sorts, they were 1% high and 2% for 50 bond lengths, and 1% high and 13% for 53 coordination numbers. No formation energy or thermal conductivity was compared.", "properties": {"density": {"bar": "met", "least_change_taken_as_resolved": "12%"}, "Young's modulus": {"bar": "missed, with an error in a change of 21% (23% among films), against a bar of 11% and 64% for predicting no change", "least_change_taken_as_resolved": "26%"}, "refractive index": {"bar": "missed, with an error in a change of 4.1% among films, against a bar of 3.5% and 19% for predicting no change", "least_change_taken_as_resolved": "7%"}, "dielectric constant κ": {"bar": "missed, with an error in a change of 37% (45% among films), against a bar of 15% and 90% for predicting no change", "least_change_taken_as_resolved": "57%"}, "Tauc gap": {"bar": "missed, with an error in a change of 23%, against a bar of 9% and 39% for predicting no change", "least_change_taken_as_resolved": "26%"}, "mean bond length": {"bar": "missed, with an error in a change of 2.7% among films, against a bar of 2% and 22% for predicting no change", "least_change_taken_as_resolved": "4%"}, "mean coordination number": {"bar": "missed, with an error in a change of 13% (15% among films), against a bar of 10% and 69% for predicting no change", "least_change_taken_as_resolved": "17%"}}}, "known_limit": "In the comparison with measurements, five of nine films with much La or Zr had a calculated κ of 1.6 to 1.8 times the measured one, though two of LaLuO₃ had a third too little. So a rise in κ that comes from adding either may not be real.", "atoms_in_the_cell": {"Hf": 8, "La": 4, "O": 66, "Ti": 2, "Zr": 20}, "density_g_per_cm3": 6.464, "youngs_modulus_gpa": 143.248, "mean_coordination": 6.765, "mean_bond_length_angstrom": 2.186, "formation_energy_ev_per_atom": -3.674, "static_dielectric_constant": 20.865, "refractive_index": 2.165, "tauc_gap_ev": 4.68, "bulk_modulus_gpa": 133.3, "shear_modulus_gpa": 54.224, "electronic_dielectric_constant": 4.528, "hse06_gap_between_levels_at_gamma_ev": 4.581, "failures": [], "structure_from_the_learned_potential": {"cubic_cell_side_angstrom": 10.865, "positions_angstrom": {"Hf": [[6.525, 2.531, 6.643], [1.616, 7.12, 1.656], [8.946, 7.892, 2.248], [3.024, 1.827, 0.915], [6.37, 5.883, 1.872], [10.718, 9.864, 4.193], [2.971, 10.031, 2.177], [8.628, 4.767, 10.716]], "La": [[5.458, 4.741, 9.293], [10.778, 9.969, 10.63], [10.594, 8.195, 7.023], [2.164, 2.307, 4.992]], "O": [[5.706, 8.798, 10.815], [1.412, 5.589, 0.388], [5.24, 2.796, 5.0], [1.831, 3.962, 8.523], [9.27, 9.934, 2.763], [6.122, 1.705, 2.646], [10.568, 3.562, 3.808], [1.779, 1.827, 10.156], [10.343, 5.182, 9.728], [8.001, 5.91, 8.97], [9.222, 5.925, 2.813], [5.859, 7.059, 9.005], [6.378, 6.863, 5.687], [0.072, 2.471, 6.134], [6.91, 0.867, 5.463], [1.424, 6.684, 5.915], [6.442, 10.106, 3.232], [1.453, 6.219, 3.406], [7.556, 3.412, 9.732], [7.839, 3.383, 4.852], [1.324, 9.505, 5.615], [7.356, 4.128, 1.542], [9.626, 5.804, 6.067], [3.713, 0.54, 5.722], [6.576, 4.566, 6.83], [8.635, 1.821, 2.923], [6.958, 7.537, 2.872], [4.036, 9.511, 3.826], [4.135, 2.866, 10.483], [7.891, 6.575, 0.575], [10.63, 7.711, 1.135], [3.873, 10.818, 0.514], [6.633, 1.07, 8.266], [9.859, 7.99, 9.49], [9.421, 0.907, 0.605], [1.312, 0.306, 1.465], [1.913, 1.379, 7.259], [8.601, 1.888, 7.021], [3.943, 0.48, 8.586], [9.606, 10.629, 5.849], [6.85, 0.678, 0.052], [8.311, 9.163, 0.588], [5.848, 4.771, 3.464], [4.982, 5.981, 0.553], [3.924, 8.933, 8.737], [1.454, 8.907, 3.059], [3.404, 6.024, 9.281], [1.761, 8.129, 10.544], [6.108, 9.431, 5.945], [1.062, 6.856, 8.332], [3.448, 1.122, 2.938], [10.002, 7.957, 4.251], [4.353, 6.134, 7.0], [6.595, 9.473, 8.54], [9.126, 10.742, 8.65], [4.762, 3.089, 7.71], [2.991, 4.393, 5.708], [3.583, 8.566, 6.282], [8.216, 8.132, 7.34], [4.233, 6.817, 4.219], [0.191, 1.013, 3.863], [0.877, 10.139, 8.228], [1.525, 3.03, 1.554], [9.973, 3.511, 0.756], [10.262, 2.279, 9.217], [3.423, 8.068, 1.555]], "Ti": [[6.96, 3.191, 3.199], [0.382, 6.849, 9.974]], "Zr": [[10.71, 1.132, 7.66], [9.372, 2.064, 4.986], [5.148, 0.615, 4.284], [7.63, 8.003, 9.765], [4.916, 5.031, 5.354], [10.504, 5.581, 4.203], [2.773, 10.247, 7.254], [7.914, 6.119, 6.933], [8.299, 1.54, 9.641], [0.797, 3.719, 10.423], [7.682, 10.495, 7.004], [10.634, 1.98, 2.041], [7.695, 0.176, 1.876], [3.991, 7.617, 10.382], [2.473, 7.835, 4.688], [3.161, 2.33, 8.636], [5.269, 8.066, 7.348], [2.442, 5.609, 7.462], [5.731, 8.332, 4.241], [5.372, 10.563, 9.838]]}}, "structure_relaxed_by_dft": {"cubic_cell_side_angstrom": 10.841, "positions_angstrom": {"Hf": [[6.509, 2.512, 6.645], [1.608, 7.105, 1.638], [8.934, 7.861, 2.265], [3.033, 1.839, 0.928], [6.354, 5.866, 1.89], [10.705, 9.847, 4.168], [2.966, 10.009, 2.165], [8.606, 4.771, 10.688]], "La": [[5.443, 4.722, 9.284], [10.764, 9.971, 10.583], [10.557, 8.193, 6.998], [2.169, 2.31, 4.968]], "O": [[5.709, 8.79, 10.806], [1.412, 5.576, 0.375], [5.198, 2.768, 5.035], [1.824, 3.967, 8.499], [9.243, 9.908, 2.771], [6.101, 1.7, 2.635], [10.546, 3.546, 3.778], [1.792, 1.828, 10.14], [10.32, 5.187, 9.69], [7.97, 5.93, 8.968], [9.198, 5.891, 2.817], [5.823, 7.051, 9.012], [6.352, 6.851, 5.68], [0.067, 2.488, 6.114], [6.928, 0.867, 5.44], [1.378, 6.648, 5.88], [6.416, 10.074, 3.223], [1.451, 6.204, 3.386], [7.553, 3.415, 9.682], [7.815, 3.373, 4.833], [1.332, 9.474, 5.591], [7.339, 4.121, 1.507], [9.603, 5.785, 6.072], [3.703, 0.514, 5.715], [6.585, 4.537, 6.812], [8.611, 1.816, 2.909], [6.956, 7.51, 2.888], [4.011, 9.481, 3.825], [4.132, 2.875, 10.462], [7.869, 6.569, 0.6], [10.588, 7.678, 1.109], [3.867, 10.803, 0.503], [6.619, 1.05, 8.242], [9.814, 7.985, 9.452], [9.399, 0.913, 0.602], [1.32, 0.32, 1.464], [1.902, 1.377, 7.235], [8.588, 1.881, 7.022], [3.935, 0.485, 8.55], [9.611, 10.598, 5.849], [6.832, 0.682, 0.04], [8.285, 9.155, 0.613], [5.842, 4.723, 3.457], [4.975, 5.96, 0.561], [3.918, 8.931, 8.728], [1.44, 8.892, 3.032], [3.379, 6.022, 9.273], [1.755, 8.131, 10.536], [6.066, 9.43, 5.923], [1.077, 6.883, 8.318], [3.446, 1.121, 2.939], [9.998, 7.925, 4.23], [4.37, 6.083, 7.011], [6.581, 9.436, 8.52], [9.109, 10.709, 8.635], [4.764, 3.071, 7.714], [2.973, 4.386, 5.693], [3.558, 8.493, 6.29], [8.192, 8.144, 7.236], [4.218, 6.785, 4.206], [0.194, 1.008, 3.854], [0.875, 10.115, 8.214], [1.531, 3.044, 1.554], [9.945, 3.51, 0.74], [10.254, 2.265, 9.194], [3.422, 8.046, 1.561]], "Ti": [[6.986, 3.166, 3.154], [0.361, 6.852, 9.943]], "Zr": [[10.676, 1.127, 7.625], [9.344, 2.059, 4.974], [5.149, 0.6, 4.291], [7.593, 7.998, 9.788], [4.913, 4.996, 5.346], [10.496, 5.568, 4.217], [2.762, 10.213, 7.233], [7.891, 6.111, 6.923], [8.281, 1.542, 9.612], [0.8, 3.727, 10.395], [7.675, 10.444, 6.983], [10.616, 1.994, 2.038], [7.673, 0.156, 1.858], [3.989, 7.6, 10.366], [2.456, 7.804, 4.668], [3.141, 2.323, 8.611], [5.253, 8.041, 7.34], [2.432, 5.612, 7.446], [5.707, 8.307, 4.234], [5.353, 10.553, 9.804]]}}, "run_times": ["melt and quench on the learned potential PET-MAD-S 1.6 (with VASP's single points, to correct its pressure), 6 runs (97 to 100 atoms): 7,503 to 8,374 s each on 4 vCPUs (AMD EPYC).", "r²SCAN+rVV10 relaxation in VASP, 6 runs (97 to 100 atoms): 539 to 2,228 s each on 16 vCPUs (AMD EPYC).", "r²SCAN response to a field in VASP, 4 runs (100 atoms): 1,664 to 3,514 s each on 16 vCPUs (AMD EPYC, Intel Xeon).", "r²SCAN+rVV10 force constants in VASP, 4 runs (100 atoms): 851 to 1,089 s each on 16 vCPUs (AMD EPYC).", "r²SCAN+rVV10 elastic constants in VASP, with no result: 1,502 s on 16 vCPUs (AMD EPYC).", "HSE06 levels in VASP, 4 runs (100 atoms): 277 to 486 s each on 16 vCPUs (AMD EPYC, Intel Xeon).", "r²SCAN optical spectrum in VASP, 4 runs (100 atoms): 854 to 1,367 s each on 16 vCPUs (AMD EPYC).", "r²SCAN+rVV10 elastic constants in VASP, 5 runs (97 to 100 atoms): 1,263 to 2,265 s each on 16 vCPUs (AMD EPYC)."]}